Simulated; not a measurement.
{"formula": "Sc5Co4Al", "space_group": "P4/mmm", "property": "magnetocrystalline anisotropy and orbital moments", "method": {"name": "r²SCAN with spin–orbit coupling, in the projected form, by second variation, summed by tetrahedra", "program": "dft", "known_error": "On 20 ferromagnetic metals in our tests, given their measured structures and orders, it had the measured easy direction for 16 and the anisotropy constant within a factor of two for 10, but another order can reverse its sign. r²SCAN has no unique form for spins that can tilt. On 60 random magnets with small cells, in the DFT code but with smearing, older PAW data and coarser k-meshes, the spin–orbit part in its multicollinear form, which we trust less, differed from the projected form's by a median of 21%, and had the other sign for 6. In the projected form, second variation came within 10% of self-consistent runs for 56 of the 58 of those that had both."}, "notes": ["The anisotropy is for 0 K, and includes the dipolar energy. We haven't tested the orbital moments against measurements.", "The remaining notes are on the crystal's structure and ground state.", "r²SCAN puts the magnetic metals Cr, Fe and Co too low in energy beside many of their compounds, so one that has been made can seem unstable, most of all where that element is among its competing phases.", "r²SCAN can give a metal moments that are too large, or that the real one lacks, and can choose the wrong order."], "caution": "Some of these results are doubtful; see the notes after them.", "structure": {"cell": {"a": 3.18, "c": 16.199}, "sites": [["Sc", "1a", 0, 0, 0], ["Sc", "2g", 0, 0, 0.1919], ["Sc", "2g", 0, 0, 0.382], ["Co", "2h", 0.5, 0.5, 0.0971], ["Co", "2h", 0.5, 0.5, 0.2935], ["Al", "1d", 0.5, 0.5, 0.5]], "relaxed_in": "r²SCAN", "starting_structure": "a calculated one from the Alexandria database"}, "values": {"anisotropy_constant_MJ_per_m3": -0.0001, "anisotropy_energy_meV_per_magnetic_atom": 0.0, "easy_plane_at_right_angles_to": "c", "direction_is_clear_of_the_k_point_error": false, "orbital_moments_μB": {"spins along c": {"Sc1": -0.009, "Sc2": -0.01, "Sc3": -0.006, "Co1": 0.042, "Co2": 0.043}, "spins along a": {"Sc1": -0.01, "Sc2": -0.009, "Sc3": -0.004, "Co1": 0.042, "Co2": 0.046}}}, "ground_state": {"method": "r²SCAN", "program": "dft", "energy_above_hull_meV_per_atom": 4, "magnetic_order": "antiferromagnetic", "kind_of_order_is_decided_in_this_method": false}, "notes_on_the_results": {"notes": ["In the calculated order, spins are parallel out to 6.36 Å, and opposed in all of the Co2–Co2 pairs at 6.69 Å and in none of the Co1–Co2 pairs at 7.08 Å. An element's sites are numbered as they come in the structure. The real crystal's pattern can be another.", "Spin–orbit coupling is added to the collinear state by second variation. In r²SCAN the spin moments within atomic spheres are Sc1 ±0.42, Sc2 ±0.37, Sc3 ±0.18, Co1 ±1.20, Co2 ±1.30 μB. The magnetic atoms are taken to be those of Co1 and Co2.", "The spins come out lying in the plane at right angles to c. Along c they cost 0.0000 meV per magnetic atom more, so K = −0.0001 MJ/m³, to within about 0.0029 from the k-points and how they are summed. K is too near its error, so which direction is easier isn't settled.", "In meV per magnetic atom, the energy along a less that along c is made of +0.0002 from spin–orbit coupling in second variation with smearing, +0.0013 from removing the smearing and −0.0016 from the dipolar fields between the atoms (without a sample's shape). Half the change in each element's spin–orbit energy is Sc +0.0030, Co −0.0030, Al +0.0001. That splits what two elements cause together equally between them, and would add up to the first part if second order were exact. The shares leave out what removing the smearing adds, so they are at best a rough guide to which element causes the anisotropy.", "Orbital moments are means over a site's atoms, projected on orthogonalised (Löwdin) atomic orbitals, in second variation, and positive where parallel to the atom's spin.", "The elements' parts nearly cancel, so second variation may be far off a self-consistent result.", "The dipolar part is summed over the spin density of the run without spin–orbit coupling. It leaves out each atom's field on itself, taking an atom to be all the points that lie nearest to it. With touching spheres as the atoms, it would be −0.0013 meV per magnetic atom, in place of −0.0016.", "In its projected form, r²SCAN sees the spin density only along the direction that is being tested, so a tilt of the spins away from that direction has no exchange field.", "By the DFT code's own check, second variation's spin–orbit part may be off even in sign, through terms of higher order in the coupling or too coarse a k-mesh.", "The finest k-mesh has 1,296 points. The directions' energies are summed on it by tetrahedra, which have no smearing but converge more slowly with the k-mesh. The density, the spin and orbital moments and the elements' shares have a Gaussian smearing of 0.1 eV. The PAW data and the cutoff, of 561 eV, are the defaults of the DFT code.", "The remaining notes are on the crystal's structure and ground state.", "The magnetic order is undecided, since the lowest states are too close to rank with confidence."]}, "run_times": {"this_property": ["r²SCAN single point (20 atoms, 162 k-points, spin-polarised): 22 s on 8 vCPUs (Intel Xeon).", "NumPy and SciPy, dipolar sum over the spin density: 5 s on 8 vCPUs (Intel Xeon).", "r²SCAN single point with force-theorem magnetic anisotropy, continued from the converged state, 2 runs (20 atoms, 162 k-points, spin-polarised): 98 s and 4.9 min (1,296-point k-mesh for the non-self-consistent bands) on 8 vCPUs (Intel Xeon).", "Together these used 56 vCPU-minutes."]}}